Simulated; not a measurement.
{"property": "XPS core-level shifts at a defect", "host": "wurtzite BeO", "formula": "BeO", "space_group": "P6_3mc", "defect": "a vacancy of O", "symbol": "v_O(+2)", "charge": 2, "series": ["Core-level shifts of the host's atoms around native defects in wurtzite BeO"], "method": "Every value is calculated by DFT, and not measured, in the plane-wave PAW program VASP 6.6.1. The cell has 224 sites, on a lattice from r²SCAN in our DFT code, with one mean-value k-point, a cutoff of 410 eV and the PAW files Be_GW and O. The start is the lowest state of this charge in an earlier search of many sites, shapes and spins, in r²SCAN and HSE06. Its relaxation is in the meta-GGA r²SCAN, as a closed shell. That state's bonds, charges and core levels are used to choose at most three atoms, within 5.5 Å of the defect. On that structure, r²SCAN, the screened hybrid HSE06 and the GGA PBEsol give each one's binding energy as the difference of two total energies (ΔSCF), without and with a whole core hole. Its electron leaves the cell, the valence electrons relax, and the atoms and the other core electrons are held. The hole has no spin, and there is no spin–orbit coupling. Such an energy holds a constant of the PAW file, so only its shift is given, from a reference in the same supercell. Our own code aligns each cell with the perfect one by its far atoms' core levels, and takes out the potential of a charged defect's images, as Kumagai and Oba's point charges (Phys. Rev. B 89, 195205) in the crystal's calculated static permittivity. Bader charges are from critic2, with the smooth valence density summed in the whole density's basins, so they can differ from all-electron ones. The warm-ups start from neutral atoms' density, which in a charged cell draws a harmless warning from VASP's mixer (BRMIX).", "definitions": "A positive shift is to a higher binding energy. It's that between two peaks of one sample, with one Fermi level, in the limit of few defects. A defect that moves the Fermi level also moves all the peaks together, which isn't counted. A charged defect's own potential is counted, with no screening by free carriers or by a nearby defect of the other sign. The initial-state part is from the Kohn–Sham core level in the ground state, and the screening part is the rest, which is negative where the electrons screen the hole better than at the reference. The final state is the one that an SCF with a closed shell reached, and there are no satellites, widths or intensities. Few atoms lie beside a dilute defect, so a shift doesn't show that its peak could be seen. A small v is a vacancy.", "lab_check": "This method missed its lab check, whose mark was a mean miss of 25%. On 36 shifts of a host's atom with one or two known bonds changed, r²SCAN's mean miss was 0.63 eV, or 56% of the measured shifts' mean size (59% in HSE06 and 52% in PBEsol). Of the 34 that were measured at 0.3 eV or more, it gave 33 the right sign and 1 almost no shift, but it gave the smaller shift of Si–H in silicon the wrong sign. All are lines of O, C, Si, Ge or As, so no metal's line was checked, and none was measured at a lone defect in a bulk crystal. They are of the same bond at a surface, at an interface or in a film, where its strain, screening and charge differ. Our shift was too large in 13 of the 14 where our defect was charged (mostly O–H), and too small in 15 of the 22 where it was neutral. On 6 shifts between two forms of a guest, mostly in heavily doped or implanted samples, r²SCAN's mean miss was 2.55 eV (89%), with every sign right. Most of that miss is from two shifts in SiO₂ between forms of opposite charge, which it made about 2.5 times too large.", "known_error": "In our tests in r²SCAN, a cell about twice as large moved 35 shifts at 16 charged defects by a mean 0.02 eV (1.5% of their mean size) and at most 0.08, and 12 shifts at 6 neutral ones by a mean 0.04 eV (6%) and at most 0.15, at a deep defect in silicon. A cutoff of 600 eV with harder PAW files for the light elements moved 20 shifts by a mean 0.01 eV (0.7%). Like atoms' core levels in the perfect cells differ by up to 0.04 eV, and mostly by under 0.01, so a shift of under 0.1 eV means little. Searching 61 defects again, with three times the random moves, found a lower state at 7 of their 183 stable charges (4%).", "notes": ["For Be 1s, r²SCAN's initial-state shifts are rough, and so are its screening parts. The whole shifts aren't affected."], "lines": [{"line": "Be 1s", "atom": "Be3", "which": "the Be whose bonds the defect changes most, or one of several such, which is on or near a site of its own, 2.1 Å from the nearest part of the defect", "neighbours_in_r²SCAN": "3 O at 1.54 to 1.55 Å", "Bader_charge_in_r²SCAN_e": 1.7, "against": "the line of Be in the perfect crystal", "shift_eV": {"r²SCAN": 1.81, "HSE06": 1.85, "PBEsol": 1.81}, "agreement_between_methods": "The three methods agree on the sign. They span 0.04 eV, or 2% of their mean size.", "alignment_and_images_included_in_r²SCAN_eV": 0.92, "reference_sites_in_r²SCAN": [{"neighbours": "4 O at 1.64 to 1.65 Å", "Bader_charge_e": 1.72}]}, {"line": "O 1s", "atom": "O7", "which": "of the O at and around the defect, the one with the largest initial-state shift, which is on or near a site of its own, 2.7 Å from the nearest part of the defect", "neighbours_in_r²SCAN": "4 Be at 1.55 to 1.69 Å", "Bader_charge_in_r²SCAN_e": -1.72, "against": "the line of O in the perfect crystal", "shift_eV": {"r²SCAN": 1.51, "HSE06": 1.51, "PBEsol": 1.47}, "agreement_between_methods": "The three methods agree on the sign. They span 0.04 eV, or 3% of their mean size.", "parts_in_r²SCAN_eV": {"initial_state": 1.54, "screening": -0.03}, "alignment_and_images_included_in_r²SCAN_eV": 0.9, "reference_sites_in_r²SCAN": [{"neighbours": "4 Be at 1.64 to 1.65 Å", "Bader_charge_e": -1.72}]}], "structure_in_r²SCAN": {"shape": "A 4-fold site of O is empty.", "largest_force_eV_per_Å": 0.02, "triplet_above_the_closed_shell_at_this_structure_and_k_point_eV": 5.63, "nearest_and_most_shifted_atoms": {"columns": "atom, x, y and z (Å from the defect's middle), Bader charge (e), and initial-state shift (eV; Be 1s and O 1s) from its own site in the perfect crystal, or for one of the defect's own atoms from its reference", "rows": ["Be4 0.001 0.000 -2.251 +1.71 +1.51", "O5 0.000 -1.555 2.165 -1.72 +1.53", "O6 1.347 0.779 2.167 -1.73 +1.53", "O7 -1.347 0.779 2.167 -1.72 +1.54", "O8 -2.682 0.003 -0.001 -1.72 +1.48", "O9 1.339 -2.325 -0.001 -1.72 +1.48", "O10 2.683 0.004 0.000 -1.72 +1.48", "O11 -1.339 -2.325 -0.001 -1.72 +1.48", "O12 1.344 2.323 0.000 -1.72 +1.48", "O13 -1.344 2.323 0.000 -1.72 +1.48", "O14 -1.350 0.780 -2.196 -1.72 +1.37", "O15 1.351 0.780 -2.196 -1.72 +1.37", "O16 0.000 -1.560 -2.197 -1.72 +1.37"]}, "primitive_cell_Å": ["2.6907 0.0000 0.0000", "-1.3454 2.3303 0.0000", "0.0000 0.0000 4.3706"], "supercell_matrix": [[-3, -5, 1], [-5, -3, -1], [4, 1, -2]], "nearest_image_Å": 12.5}, "run_times": ["r²SCAN relaxation in VASP, with core levels and a triplet's single point (223 atoms): 863 s on 16 vCPUs (AMD EPYC).", "r²SCAN relaxation of the perfect cell in VASP, with core levels (224 atoms): 248 s on 16 vCPUs (AMD EPYC).", "r²SCAN single point in VASP, and its Bader charges in critic2, 2 runs (223 to 224 atoms): 399 to 473 s each on 16 vCPUs (AMD EPYC).", "r²SCAN single points without a core hole and with each, in VASP, from a semilocal warm-up, 3 runs (223 to 224 atoms): 400 to 887 s each on 16 vCPUs (AMD EPYC).", "HSE06 single point without a core hole, in VASP, from a semilocal warm-up, 2 runs (223 to 224 atoms): 876 to 960 s each on 16 vCPUs (AMD EPYC, Intel Xeon).", "HSE06 single point with a core hole, in VASP, from a semilocal warm-up, 4 runs (223 to 224 atoms): 675 to 1,144 s each on 16 vCPUs (AMD EPYC).", "PBEsol single points without a core hole and with each, in VASP, from a semilocal warm-up, 3 runs (223 to 224 atoms): 211 to 365 s each on 16 vCPUs (AMD EPYC).", "PBEsol single point without a core hole, in VASP, from a semilocal warm-up (224 atoms): 63 s on 16 vCPUs (AMD EPYC)."]}